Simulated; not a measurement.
{"formula": "NiGaS2", "space_group": "P-4m2", "property": "magnetic moments under pressure", "method": {"name": "r²SCAN, from cells of slightly less and more volume with the shape and atoms relaxed, at 0 K", "program": "dft", "known_error": "In our tests of r²SCAN on three strongly magnetic metals, the net moment's fall with pressure was within 12% of the measured one in two of them, but three times too small in YFe₂, and in 29 crystals whose d ln m/d ln V was 1 or more, another meta-GGA found no magnetic order in half, and typically differed by a factor of two in the rest."}, "notes": ["The remaining notes are on the crystal's structure and ground state.", "Without a U, r²SCAN can turn an insulating sulfide or selenide with moments into a metal, as r²SCAN did GaV₄S₈ in our tests, though most such metals had no gap in HSE06 either.", "r²SCAN can give a metal moments that are too large, or that the real one lacks, and can choose the wrong order."], "caution": "The crystal's structure or ground state is in some doubt; see the notes after the results.", "values": {"log_moment_slope_with_log_volume": 0.32, "hydrostatic_bulk_modulus_GPa": 89.5}, "structure": {"cell": {"a": 3.644, "c": 5.398}, "sites": [["Ni", "1a", 0, 0, 0], ["Ga", "1c", 0.5, 0.5, 0.5], ["S", "2g", 0, 0.5, 0.239]], "relaxed_in": "r²SCAN", "starting_structure": "a calculated one from the Alexandria database"}, "ground_state": {"method": "r²SCAN", "program": "dft", "energy_above_hull_meV_per_atom": 47, "magnetic_order": "ferromagnetic", "kind_of_order_is_decided_in_this_method": false}, "notes_on_the_results": {"notes": ["With 2% less and more volume (steps of 0.02 in ln V), and the shape and atoms relaxed, in the same magnetic order, the pressure changes by +1.88 and −1.70 GPa, which is a bulk modulus of 89.5 GPa. Each 1% of volume changes a by 0.37% and c by 0.26%.", "The integral of the spin density's size, which is 0.28 μB per atom, changes by −0.63% when squeezed and by +0.66% when stretched, so d ln m/d ln V is 0.32. The net moment doesn't change.", "The remaining notes are on the crystal's structure and ground state.", "The magnetic order is undecided, since an order that lay near or below parallel spins in rougher runs has no final run on this structure.", "A distortion to a lower symmetry shifts atoms by up to 0.09 Å, which is averaged out in the structure that is given."]}, "run_times": {"this_property": ["r²SCAN relaxation in a fixed cell, 6 runs (16 atoms, 336 k-points, spin-polarised): from 70 s (2 steps) to 2.6 min (5 steps) on 16 vCPUs (Intel Xeon), summing to 10 min."]}}